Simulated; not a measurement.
{"property": "adsorption energy", "adsorbate": "ZnEt2", "adsorbate_name": "diethylzinc", "adsorbate_formula": "C4H10Zn", "surface": "bare monoclinic HfO₂(-111)", "series": ["Adsorption of ZnEt2 on bare oxides, changing the oxide", "Adsorption of ZnEt2 on bare HfO₂, changing its form and face", "Adsorption of ZnEt2 on monoclinic HfO₂(-111), changing how the surface is ended"], "definition": "The energy of the slab with one adsorbate, less those of the relaxed clean slab and the free adsorbate, so that a negative one means binding. It has no zero-point, thermal or spin–orbit term.", "method": "Plane-wave PAW DFT, with a dipole correction and Gaussian smearing of 0.01 eV, extrapolated to none. r²SCAN+rVV10 relaxed the slabs at a cutoff of 570 eV with the Γ point. rev-vdW-DF2, RPBE-D3, HSE06-D3 and ωB97M-V are self-consistent single points on those structures, at 510 eV (570 for ωB97M-V). D3 is the dftd3 library's, with zero damping for RPBE and Becke–Johnson damping for HSE06. The free adsorbate is in a box, at Γ, relaxed from a conformer that the learned potential OrbMol chose. The DFT code's cutoffs are the middle of a smooth edge, and its single points have its search for lower electronic states. The slab's runs have no spin, and that with the adsorbate was tested for a magnetic state.", "slab": "The slab was cut from the bulk crystal, with 3 trilayers, of which the lowest is held. Its back is bare and relaxed. Its cell has 72 O and 36 Hf, and one adsorbate on one side, which is 0.76 per nm².", "search": "The learned potential PET-MAD with D3 and another learned potential proposed poses from 240 starts and 48 further moves. DFT took a few steps in 10 trials, and went on to relax 4. The search was for the whole molecule, and didn't look for its reactions, whose products may lie much lower. Starts were put in contact, so a barrier may lie between the gas and a structure here.", "known_errors": "Against 25 measured energies of small molecules on bare MgO, TiO₂ and ZnO, r²SCAN+rVV10 passed our check. It missed them by 0.12 eV on average (20% of their mean), always binding too strongly, and changes between like cases by 0.08 eV (23%). The other methods' errors in the energies were 9% in rev-vdW-DF2, 17% in RPBE-D3, 24% in HSE06-D3 and 19% in ωB97M-V. None of those adsorbates had Zn, so this case counts as unchecked. In 76 adsorptions of molecules on silicon and, less often, its oxide and nitride, mostly weak ones, the mean differences from our values corrected to CCSD(T) were 8% (0.05 eV) for r²SCAN+rVV10, 10% for rev-vdW-DF2, 12% for ωB97M-V, 15% for RPBE-D3 and 17% for HSE06-D3. In 70 random cases, two searches that were at least as thorough as this one differed by over 0.05 eV in five (by up to 1.2 eV, or about 50%), and in a sixth only one of them found a minimum with the molecule whole. So a lower structure is missed in a few per cent or more. In 25 cases, 1.3 to 2 times the area moved the energy by 0.02 eV on average (1%), and 0.19 at most. In 27 cases on nine crystalline faces, a slab half as thick again moved it by 0.01 eV on average (1%) and 0.08 at most, but on rutile TiO₂(110) the thickness moved it by up to 0.3 eV (12%).", "adsorption_energy_eV": {"r²SCAN+rVV10": -1.64, "rev-vdW-DF2": -1.08, "RPBE-D3": -0.93, "HSE06-D3": -1.67, "ωB97M-V": -1.65}, "agreement": "The 5 functionals agree on the sign. They span 0.74 eV, or 45% of r²SCAN+rVV10's value.", "log10_of_the_desorption_rate_per_s": {"about": "Only an estimate, which takes the binding energy for the barrier. Its prefactor of 1e16 per second is assumed, and could be off by two or three powers of ten. Each 0.1 eV of error in the energy is about another, and r²SCAN+rVV10 mostly binds too strongly, so the true rate is probably higher, and may lie outside the range. A reaction may come first.", "150 °C": {"r²SCAN+rVV10": -4, "range_over_the_functionals": [-4, 5]}, "300 °C": {"r²SCAN+rVV10": 2, "range_over_the_functionals": [1, 8]}}, "in_r²SCAN+rVV10": {"geometry": {"about": "A bond here is a distance within 0.4 Å of the sum of two covalent radii, or 0.3 Å with H.", "binding": "Its Zn is bonded to 2 O of the surface; 1 of its C is bonded to 1 Hf of the surface.", "bonds_to_the_surface": {"adsorbate Zn (which had bonds to 2 C) to surface O (which had bonds to 2 Hf)": {"ang": [2.08], "bond_index_ICOBI": [0.11]}, "adsorbate C (which had bonds to 1 C, 2 H and 1 Zn) to surface Hf (which had bonds to 6 O)": {"ang": [2.76], "bond_index_ICOBI": [0.24]}, "adsorbate Zn (which had bonds to 2 C) to surface O (which had bonds to 3 Hf)": {"ang": [2.26], "bond_index_ICOBI": [0.06]}}, "height_of_its_lowest_Zn_over_the_outermost_O_ang": 1.24, "its_most_changed_bonds_free_and_adsorbed_ang": {"Zn–C": [[1.93, 2.032], [1.93, 1.983]], "C–H": [[1.092, 1.103], [1.092, 1.103], [1.096, 1.103], [1.096, 1.1]]}, "angles_free_and_adsorbed_deg": {"at its bonded Zn": [[179.8], [145.8]]}, "largest_move_in_the_slab_but_for_H_ang": {"O": 0.22}, "shortest_distance_to_its_periodic_images_ang": 5.05}, "parts_of_the_energy_eV": {"straining_the_slab": 0.31, "straining_the_adsorbate": 0.52, "between_its_periodic_images_without_the_slab": 0.0, "joining_the_two_in_those_shapes": -2.47}, "rVV10's_term_within_the_whole_eV": -0.61, "bader_charges_e": {"net_on_the_adsorbate's_atoms": 0.0, "at_its_closest_bonds_before_and_after": {"surface O (which had bonds to 2 Hf)": [-1.25, -1.29], "adsorbate C (which had bonds to 1 C, 2 H and 1 Zn)": [-0.31, -0.41], "surface Hf (which had bonds to 6 O)": [2.69, 2.69], "adsorbate Zn (which had bonds to 2 C)": [0.78, 0.96]}}, "dipole_of_the_free_adsorbate_debye": 0.04, "shift_of_the_vacuum_level_on_adsorption_eV": -0.29, "other_relaxed_structures": [{"binding": "1 of its C is bonded to 1 Hf of the surface; its Zn is bonded to 2 O of the surface.", "closest_bonds": ["adsorbate C (which had bonds to 1 C, 2 H and 1 Zn) to surface Hf (which had bonds to 6 O), 2.66 Å", "adsorbate Zn (which had bonds to 2 C) to surface O (which had bonds to 2 Hf), 2.06 Å"], "energy_from_the_same_zero_eV": -1.53}, {"binding": "Its Zn is bonded to 1 O of the surface.", "closest_bonds": ["adsorbate Zn (which had bonds to 2 C) to surface O (which had bonds to 2 Hf), 2.09 Å"], "energy_from_the_same_zero_eV": -1.33}], "structure": {"about": "In Å, from the slab's nearest atom, with z along the outward normal.", "cell_ang": [[11.87, 0.0, 0.0], [-4.945, 11.033, 0.0], [0.0, 0.0, 33.0]], "adsorbate": ["Zn -1.41 -0.88 1.24", "C 0.37 -3.23 1.70", "C -1.09 -2.78 1.71", "H 0.49 -4.32 1.74", "H 0.92 -2.85 0.82", "H 0.92 -2.81 2.55", "H -1.48 -2.87 2.73", "H -1.70 -3.54 1.19", "C -3.82 0.85 1.78", "C -2.30 0.86 1.80", "H -4.22 -0.07 2.21", "H -4.28 1.70 2.30", "H -4.23 0.92 0.76", "H -1.93 1.86 1.50", "H -1.95 0.82 2.84"], "nearest_atoms_of_the_slab": ["O 0.00 0.00 0.00", "O -2.70 -0.96 -0.61", "O -2.68 2.93 -0.49", "Hf -2.15 -2.98 -1.14", "O -0.16 -2.37 -1.35", "Hf -1.54 1.05 -0.85", "O -3.35 -4.53 -0.45", "O -0.90 -4.71 -0.94", "O -5.76 1.31 -1.26", "Hf 0.99 -4.16 -1.44", "Hf -4.61 -0.49 -1.44", "O 2.88 -4.57 -0.57", "O -3.37 1.08 -2.11", "O -0.23 2.66 -0.85", "Hf -4.54 2.98 -1.45", "O 2.92 -0.82 -0.47", "Hf 1.08 -0.73 -1.50", "O -5.63 3.76 -0.01", "O 2.23 -2.60 -2.16", "O -6.50 -1.00 -0.88", "Hf -2.20 -6.38 -0.91", "Hf 4.08 -2.69 -0.90", "Hf -1.49 4.45 -1.17"]}}, "orbital_levels_from_the_vacuum_eV": {"about": "A thin slab's edges differ from a thick crystal's, and may be those of either face. An empty level within 1.2 eV of the vacuum is left out.", "r²SCAN+rVV10": {"clean_slab_over_the_whole_zone": {"highest_filled": -6.84, "lowest_empty": -2.36}, "free_adsorbate": {"highest_filled": -5.64}, "clean_slab_on_the_mesh": {"highest_filled": -6.86, "lowest_empty": -2.3}, "with_the_adsorbate_on_the_mesh": {"highest_filled": -5.76, "lowest_empty": -2.04, "shares_of_those_on_the_adsorbate": [0.79, 0.02]}}, "HSE06": {"clean_slab_over_the_whole_zone": {"highest_filled": -7.52, "lowest_empty": -1.91}, "free_adsorbate": {"highest_filled": -6.17}, "with_the_adsorbate_on_the_mesh": {"highest_filled": -6.32, "lowest_empty": -1.62, "shares_of_those_on_the_adsorbate": [0.82, 0.02]}}}, "runs_below": "They are those on the slab with its adsorbate, and any that ran out of memory. The references' had like inputs, and are left out with their warnings. The first steps were stopped after six on purpose, which the DFT code can call a failure.", "run_times": ["run in the DFT code that needed more memory, 4 runs: 34 to 321 s each on 8 vCPUs (AMD EPYC).", "relaxations with a learned potential, and not DFT (123 atoms): 47 s on one shared H100.", "search for poses with the learned potential PET-MAD-S 1.6.0 and D3 (123 atoms): 1,259 s on 16 vCPUs (AMD EPYC).", "r²SCAN+rVV10 first steps from several poses in the DFT code, 3 runs (123 atoms): 370 to 1,024 s each on 8 vCPUs (AMD EPYC).", "r²SCAN+rVV10 relaxation, 4 runs (123 atoms): 88 to 482 s each on 8 vCPUs (AMD EPYC).", "r²SCAN+rVV10 single point, 3 runs (123 atoms): 223 to 355 s each on 16 vCPUs (AMD EPYC, Intel Xeon).", "rev-vdW-DF2 and RPBE single points (123 atoms): 115 s on 8 vCPUs (AMD EPYC).", "HSE06 single point (123 atoms): 25 s on one H200.", "ωB97M-V single point (123 atoms): 41 s on one H200."]}